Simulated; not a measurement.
{"formula": "C11H18O3", "space_group": "P2_1", "property": "orbital make-up of the electronic states", "method": {"name": "r²SCAN+rVV10, with Löwdin's projections of the states", "program": "our DFT code", "known_error": "In our tests on 61 crystals, our DFT code and VASP agreed within 0.05 eV on a centre and 1 point on a share nine times in ten, but another choice of orbitals often changes a share by 10 to 60% of itself, and typically moves a centre by 0.1 eV, or by 0.3 for an early metal's d and 0.7 for a metal's p."}, "notes": ["Our DFT code projects the states on free atoms' orbitals, made orthogonal by Löwdin's method, and our own script averages over energy, so counts and shares are approximate.", "A shell's centre is the mean energy of the middle 80% of its filled states, over all its element's atoms, and its marks are the means around their 10% and 90% points. Its count includes its share of the bonds, so a formally empty shell has one too.", "What a shell has below the lowest energy that is counted, as in the 2s bands of N, O and F, is left out, so its count can be short.", "Energies are from the valence-band top, and states are counted down to −12 eV. A shell may have gaps between its marks, so its centre is a mean and needn't be a level. Weight in a distant band can pull a mark far out, and the centre too.", "The shares of the highest filled and the lowest empty state are means over any states that are degenerate with them. Those within 0.3 eV can differ, since a flatter band nearby can outweigh that state.", "The rest of the states lies in shells that aren't named, such as most elements' outer s, or in no orbital, as between the atoms.", "The remaining notes are on the crystal's structure and ground state.", "In a crystal of molecules, the gap in r²SCAN+rVV10 was typically 35 to 45% narrower than by G₀W₀ in our tests."], "structure": {"cell": {"a": 7.527, "b": 6.415, "c": 10.759, "beta": 93.26}, "sites": [["C", "2a", 0.0131, 0.0153, 0.367], ["C", "2a", 0.1837, 0.1998, 0.13], ["C", "2a", 0.2065, 1, 0.3332], ["C", "2a", 0.2342, 0.2484, 0.9137], ["C", "2a", 0.2385, 0.3983, 0.3278], ["C", "2a", 0.2401, 0.0222, 0.9499], ["C", "2a", 0.2588, 0.3578, 0.0404], ["C", "2a", 0.2698, 0.1928, 0.2609], ["C", "2a", 0.2938, 0.9327, 0.5603], ["C", "2a", 0.334, 0.9562, 0.4424], ["C", "2a", 0.3656, 0.3087, 0.8181], ["H", "2a", -0.0043, 0.1282, 0.4411], ["H", "2a", 0.035, 0.3649, 0.6012], ["H", "2a", 0.0734, 0.5635, 0.7127], ["H", "2a", 0.0396, 0.2221, 0.1311], ["H", "2a", 0.0976, 0.4406, 0.3217], ["H", "2a", 0.0963, 0.2765, 0.8782], ["H", "2a", 0.1588, 0.9461, 0.5892], ["H", "2a", 0.2187, 0.65, -0.0059], ["H", "2a", 0.2179, 0.8674, 0.2697], ["H", "2a", 0.2823, 0.3867, 0.426], ["H", "2a", 0.311, 0.5257, 0.2866], ["H", "2a", 0.3383, 0.2261, 0.7306], ["H", "2a", 0.3564, 0.4758, 0.7996], ["H", "2a", 0.4021, 0.3782, 0.0642], ["H", "2a", 0.3948, 0.8971, 0.6328], ["H", "2a", 0.4133, 0.1741, 0.2512], ["H", "2a", 0.4726, 0.9403, 0.4195], ["H", "2a", 0.502, 0.274, 0.8522], ["O", "2a", 0.1674, 0.5478, 0.049], ["O", "2a", 0.2131, 0.9994, 0.0706], ["O", "2a", 0.2672, 0.8704, 0.8858]], "relaxed_in": "r²SCAN+rVV10", "starting_structure": "a measured one from the Crystallography Open Database"}, "values": {"filled_shells": {"C 2p": {"electrons_per_atom": 2.9, "centre_eV": -4.25, "lower_mark_eV": -8.4, "upper_mark_eV": -1.2}, "H 1s": {"electrons_per_atom": 0.7, "centre_eV": -4.6, "lower_mark_eV": -9.6, "upper_mark_eV": -1.8}, "O 2p": {"electrons_per_atom": 4.6, "centre_eV": -3.78, "lower_mark_eV": -8.2, "upper_mark_eV": -0.8}}, "shares_within_0.3_eV_of_the_valence_band_top_percent": {"C 2p": 86, "O 2p": 8, "H 1s": 5, "the rest": 1}, "shares_within_0.3_eV_of_the_conduction_band_bottom_percent": {"C 2p": 52, "O 2p": 31, "H 1s": 8, "the rest": 9}, "shares_of_the_highest_filled_state_percent": {"C 2p": 90, "H 1s": 7, "O 2p": 2, "the rest": 1}, "shares_of_the_lowest_empty_state_percent": {"C 2p": 50, "O 2p": 30, "H 1s": 9, "the rest": 11}}, "ground_state": {"method": "r²SCAN+rVV10", "program": "our DFT code", "energy_above_hull_meV_per_atom": 136, "magnetic_order": "none"}, "notes_on_the_results": {"notes": ["The remaining notes are on the crystal's structure and ground state.", "Its volume ends 6% smaller than in the measured structure from which it began. The calculation leaves out thermal and zero-point expansion."]}, "run_times": {"this_property": ["Our DFT code, r²SCAN+rVV10 single point with density of states (64 atoms, 48 k-points, 432-point k-mesh for the density of states): 3.6 min on 16 vCPUs (Intel Xeon)."]}}